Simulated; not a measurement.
{"formula": "TaB2", "space_group": "P6/mmm", "property": "the elastic constants, and the bulk, shear and Young's moduli", "method": {"name": "small strains, starting from the crystal as relaxed in vdW-DF-cx", "program": "VASP 6.6.1", "run_in": "vdW-DF-cx", "as_run": ["VASP strained the relaxed crystal, in vdW-DF-cx."], "in_general": "The cell is strained slightly along each independent direction, its atoms are relaxed, and the elastic constants are read from the stresses, in the ground state's own method and magnetic order. The moduli are Hill's means for a dense polycrystal at 0 K. They say how a perfect crystal gives at first, and nothing of when it yields or breaks. Our DFT code, VASP or ABINIT gives the forces and stresses, and our own scripts fit the constants to them. Outside our DFT code they also relax the atoms, and they correct VASP's stress for its cutoff."}, "notes": ["VASP strained the relaxed crystal, in vdW-DF-cx."], "structure": {"cell": {"a": 3.095, "c": 3.301}, "sites": [["Ta", "1a", 0, 0, 0], ["B", "2d", "1/3", "2/3", 0.5]], "relaxed_in": "vdW-DF-cx", "starting_structure": "a measured one from the Crystallography Open Database"}, "values": {"bulk_modulus_in_GPa": 312, "shear_modulus_in_GPa": 202, "Young's_modulus_in_GPa": 499}, "notes_on_the_results": {"notes": ["Elastic constants in GPa (atoms relaxed under strains of about 2%, x along a and y in the plane of a and b): C₁₁ = 606, C₁₂ = 144, C₁₃ = 215, C₃₃ = 456, C₄₄ = 219.", "A polycrystal, by Hill's mean: bulk modulus 312 GPa, shear modulus 202 GPa, Young's modulus 499 GPa, Poisson's ratio 0.23."]}, "run_times": {"this_calculation": ["The learned potential PET-OMat, finite-difference Hessian to precondition DFT's relaxation, 4 runs (3 atoms): 1 to 9 s each on 4 vCPUs (AMD EPYC), summing to 18 s.", "VASP, vdW-DF-cx relaxation in a fixed cell for the elastic constants, 4 runs (3 atoms, 12,672 k-points): from 46 s (1 step) to 7.1 min (2 steps) on 16 vCPUs, summing to 16 min.", "Together these used 4.3 vCPU-hours."]}}